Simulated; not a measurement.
{"formula": "Ca2Nb2O7", "space_group": "Cmc2_1", "property": "Seebeck coefficient against doping and temperature", "of": {"carriers": "electrons"}, "method": {"name": "Boltzmann equation at a constant relaxation time, on HSE06's bands with spin–orbit coupling, as our own script fitted them to its levels and r²SCAN's", "program": "The DFT code and BoltzTraP2 26.3.1", "known_error": "In our only tests with gaps over 1 eV in r²SCAN, on three oxides and TiCoSb, whose gaps reach 2.2 eV, it fell short of all 14 measured coefficients, typically by a third. Our checks add no k-points between the lines that a note describes, so a value can occasionally be off by several times what they show, above all where many bands cross near an edge, as in a supercell."}, "notes": ["Each mass is that of one parabolic band with as many electrons and the same conductivity or Seebeck coefficient.", "While one sign of carrier conducts, the coefficient depends on how the relaxation time changes with energy, and not on its length. The second set of values has scattering in proportion to the density of states, which in doped crystals missed measurements by more, nearly always falling short, and sometimes had the wrong sign.", "The highest power factor is sought among the dopings of 10¹⁷ to 10²¹ per cm³ that give the coefficient the carriers' own sign, and leave the Fermi level within 0.5 eV of the gap.", "Doping only moves the Fermi level in the static crystal's bands, which is crude at 10²¹ per cm³. Phonon drag and polarons are left out, and whether the crystal can be so doped or so heated isn't calculated.", "The remaining notes are on the crystal's structure and ground state.", "In a wide-gap oxide of Ti, V, Nb, Ta, Mo or W, the gap in r²SCAN is typically 0 to 15% below the measured edge of absorption, by our tests."], "caution": "Some of these results are doubtful; see the notes after them.", "values": {"net_doping_per_cm3": [1e+18, 1e+19, 1e+20, 1e+21], "seebeck_coefficient_microvolt_per_K": {"300 K": [-620, -422, -233, -76], "600 K": [-705, -507, -310, -123], "900 K": [-742, -544, -346, -150]}, "seebeck_coefficient_with_scattering_by_density_of_states_microvolt_per_K": {"300 K": [-554, -358, -177, -59], "600 K": [-667, -469, -277, -122], "900 K": [-730, -532, -336, -160]}, "seebeck_coefficient_by_axis_microvolt_per_K": {"a": {"300 K": [-627, -430, -238, -81], "600 K": [-712, -514, -317, -130], "900 K": [-749, -550, -352, -156]}, "b": {"300 K": [-560, -363, -181, -26], "600 K": [-640, -442, -246, null], "900 K": [-670, -472, -273, null]}, "c": {"300 K": [-597, -400, -213, -48], "600 K": [-668, -470, -272, -69], "900 K": [-692, -494, -294, -86]}}, "conductivity_over_relaxation_time_1e18_per_ohm_m_s": {"300 K": [0.017, 0.17, 1.6, 15], "600 K": [0.015, 0.15, 1.5, 14], "900 K": [0.014, 0.14, 1.4, 13]}, "conductivity_over_relaxation_time_by_axis_1e18_per_ohm_m_s": {"a": {"300 K": [0.04, 0.4, 4.0, 39], "600 K": [0.039, 0.39, 3.9, 38], "900 K": [0.038, 0.38, 3.8, 37]}, "b": {"300 K": [0.0023, 0.022, 0.19, 0.97], "600 K": [0.0013, 0.013, 0.12, null], "900 K": [0.00088, 0.0087, 0.083, null]}, "c": {"300 K": [0.0069, 0.069, 0.64, 4.8], "600 K": [0.0051, 0.051, 0.49, 3.6], "900 K": [0.0039, 0.039, 0.38, 2.8]}}, "fermi_level_above_the_conduction_band_bottom_eV": {"300 K": [-0.12, -0.06, 0.01, 0.13], "600 K": [-0.29, -0.18, -0.05, 0.11], "900 K": [-0.49, -0.31, -0.13, 0.09]}, "conductivity_mass_in_electron_masses": {"300 K": [1.7, 1.7, 1.7, 1.9], "600 K": [1.9, 1.9, 1.9, 2.0], "900 K": [2.0, 2.0, 2.0, 2.1]}, "seebeck_mass_in_electron_masses": {"300 K": [2.7, 2.7, 2.7, 2.6], "600 K": [2.6, 2.6, 2.6, 2.3], "900 K": [2.3, 2.3, 2.3, 2.0]}, "highest_power_factor_over_relaxation_time_1e10_W_per_m_K2_s": {"300 K": 11, "600 K": 23, "900 K": 31}, "doping_at_that_power_factor_per_cm3": {"300 K": 4e+20, "600 K": 6e+20, "900 K": 7e+20}, "seebeck_coefficient_at_that_power_factor_microvolt_per_K": {"300 K": -138, "600 K": -165, "900 K": -176}, "gap_of_these_bands_eV": 4.47}, "structure": {"cell": {"a": 3.879, "b": 26.363, "c": 5.594}, "sites": [["Ca", "4a", 0, 0.0505, 0], ["Ca", "4a", 0, 0.2127, 0.4448], ["Nb", "4a", 0, 0.3388, 0.4875], ["Nb", "4a", 0, 0.4415, 0.0109], ["O", "4a", 0, 0.0452, 0.5534], ["O", "4a", 0, 0.1485, 0.0271], ["O", "4a", 0, 0.2829, 0.6988], ["O", "4a", 0, 0.3007, 0.2139], ["O", "4a", 0, 0.3839, 0.8358], ["O", "4a", 0, 0.4111, 0.339], ["O", "4a", 0, 0.4858, 0.735]], "relaxed_in": "r²SCAN", "starting_structure": "a guess, made by putting other elements into another crystal's structure, and relaxing or resizing it with learned potentials"}, "ground_state": {"method": "r²SCAN", "program": "dft", "energy_above_hull_meV_per_atom": 22, "magnetic_order": "none"}, "notes_on_the_results": {"notes": ["The bands are r²SCAN's, corrected by a fit to HSE06's own levels at 36 k-points. Near the edges the fit misses a point that is left out of it by about 6 meV, on average.", "The bands have a gap of 4.47 eV, against a gap of 3.45 eV in r²SCAN with spin–orbit coupling.", "The sums count the calculated bands' states within 1.2 eV of the band edges, with BoltzTraP2's limit on the Fermi function's argument (fd._FD_XMAX) set to 60. For the second set, our script finds the mean squared velocity at each energy in bins of 0.005 meV, on up to eight randomly shifted k-meshes.", "BoltzTraP2 interpolated the bands from 490 k-points that symmetry leaves distinct, and misses further points near the edges by about 1 meV. The crystal's lattice planes lie up to 13.2 Å apart, so each k-point near a band edge was put on a line of 16 across the zone, at right angles to those planes. As a check, the sums were repeated with lines of half as many, and with a Fourier series that is smoother from one line to the next, each time with other random shifts. That changes the given tables of Seebeck coefficients and conductivities by 3% or less, with a coefficient's size taken as at least 86 μV/K and at most 500. The values along an axis are null wherever it conducts under 2% as well as the best, since the fit's errors of a few meV can exceed the bands' own dispersion along it.", "The values without an axis are for grains of all orientations side by side. It can conduct under 5% as well along b as it does at best, so the coefficient there is of little use.", "The remaining notes are on the crystal's structure and ground state.", "The crystal lies 22 meV per atom above another structure of this formula, in space group Pna2_1."]}, "run_times": {"this_property": ["r²SCAN+SOC single point with band energies, 5 runs (22 atoms, 40 k-points): from 16 s (bands at 8 k-points) to 85 s (bands at 54 k-points) on 16 vCPUs, summing to 3.5 min.", "Gaussian-process model of a hybrid's correction to the bands, 3 runs: 1 to 2 s each on 4 vCPUs (Intel Xeon), summing to 4 s.", "HSE06+SOC single point with band energies, 3 runs (22 atoms, 15 k-points, light settings): from 96 s (bands at 9 k-points) to 2.3 min (bands at 12 k-points) on 32 vCPUs, summing to 5.8 min.", "r²SCAN+SOC single point with band energies, 5 runs (22 atoms, 40 k-points): from 1.8 min (bands at 76 k-points) to 3.5 min (bands at 77 k-points) on 16 vCPUs (Intel Xeon), summing to 15 min.", "BoltzTraP2, band interpolation and Boltzmann transport, 3 runs (22 atoms, 40 bands): from 42 s (274 irreducible k-points) to 62 s (490 irreducible k-points) on 4 vCPUs (Intel Xeon), summing to 2.8 min.", "Together these used 8.2 vCPU-hours."]}}